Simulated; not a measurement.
{"formula": "Sc4AuGeC", "space_group": "Cmcm", "property": "Bader charges", "method": {"name": "r²SCAN, with Bader's analysis of the density", "program": "our DFT code", "known_error": "In our tests on over 100 crystals, our DFT code's and VASP's mean charges of an element differed by 0.01 e in the median, and by about 0.3 e at most, in perchlorates, where our DFT code's match a calculation with all the electrons."}, "notes": ["A Bader charge is not an oxidation state: in a salt it's usually smaller, and in an alloy it also counts how the atoms share the space.", "Our own script averages the atoms' charges, and gives any maximum of the density on a bond between two like atoms of a non-metal or metalloid to those atoms.", "Electrons between the atoms, as in an electride, count as an atom's unless the density has a maximum there.", "The values leave out spin–orbit coupling."], "values": {"mean_charges_e": {"Sc": 1.61, "Au": -2.16, "Ge": -2.06, "C": -2.21}, "mean_basin_volumes_Å3": {"Sc": 11.6, "Au": 36.8, "Ge": 35.2, "C": 16.0}}, "structure": {"cell": {"a": 6.289, "b": 13.641, "c": 6.263}, "sites": [["Sc", "4c", 0, 0.0814, 0.25], ["Sc", "4c", 0, 0.4173, 0.25], ["Sc", "8d", 0.25, 0.25, 0], ["Au", "4c", 0, 0.8859, 0.25], ["Ge", "4c", 0, 0.6198, 0.25], ["C", "4c", 0, 0.2503, 0.25]], "relaxed_in": "r²SCAN", "starting_structure": "a calculated one from the Alexandria database"}, "ground_state": {"method": "r²SCAN", "program": "our DFT code", "energy_above_hull_meV_per_atom": 81, "magnetic_order": "none"}, "run_times": {"this_property": ["Our DFT code, r²SCAN single point with Bader charges (14 atoms, 320 k-points): 18 s on 16 vCPUs (Intel Xeon)."]}}